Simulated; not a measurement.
{"film": "amorphous In₂O₃", "defect": "an oxygen vacancy", "method": "Plane-wave PAW DFT in VASP 6.6.1, with the potentials In_d, Ga_d_GW, Zn, O and H, at 450 eV, in a periodic amorphous cell of about 72 metal atoms, made self-consistent at the one k-point (¼, ¼, ¼). Each run begins with a rough one in PBEsol, which in a charged cell gives a BRMIX warning, as it starts from neutral atoms. Every run is a single point at a structure that r²SCAN relaxed in our DFT code, in a cell that a learned potential had quenched. A defect's structure is a minimum from a search about one site. It needn't be the lowest there, nor its charge the stable one. The cell has one defect for about 100 O, and a uniform background cancels any charge. Its O are matched to the perfect film's by the least movement, which also names any vacant site, and a distance from the defect is from the nearest of that site and its H. r²SCAN and LAK are meta-GGAs, and HSE06 is a screened hybrid. A quadrupole coupling, as NMR sees it, is C_Q = eQV_zz/h, where V_zz is the largest principal value in size of the electric field gradient at the nucleus, with the atoms at rest and no spin. η is that tensor's asymmetry, from 0 to 1, and near 1 the sign of C_Q means little. Q is 2.85783 for ²H, −25.58 for ¹⁷O, 772 for ¹¹⁵In, 107 for ⁷¹Ga and 122 for ⁶⁷Zn, in mb (Pyykkö, Mol. Phys. 116, 1328, 2018), the last good to 8%. The cores are frozen, so their polarisation is left out. The atoms described are any H, any hydroxyl's O, the nearest metal to any H on metal and, where electrons are trapped, the nearby metal or pair of metals whose spheres gain most s electrons in r²SCAN. Beside an H, those must also match the metals that hold the electrons in our DFT code. If that leaves no O or no metal, the most changed one is added, which is that within 4 Å whose 1s level the defect moves most, up or down. In, Ga and Zn count as bonded to O within 2.65, 2.35 and 2.5 Å, and to H within 2.45, 2.2 and 2.25, and H to O within 1.3.", "film's_making": "The film is modelled by 7 cubic, periodic and stoichiometric cells of 180 atoms, with no surface and no hydrogen of their own. A learned potential cooled each from a melt, at 30 K/ps from 1,900 to 700 K, at no pressure. Most compositions were cooled more slowly, but those like this one then tend to crystallise. 5 more of this film's cells were dropped for beginning to crystallise. r²SCAN relaxed the cells to zero pressure, though a cube keeps a shear stress of about 1 GPa, and aged them: it put a vacancy (neutral, and +2) or a proton at each O, or a hydride beside each metal atom, relaxed, undid that and relaxed again, and kept any form that was over 0.04 eV lower with no O–O or metal–metal bond. A wider search can still find lower ones. A sputtered or ALD film isn't made so, and its structure may differ.", "known_errors": "Against PySCF's r²SCAN with all electrons in 11 small molecules, the gradients at In, Ga and Zn were on average 10 to 12% too small with the usual potentials, and 2 to 4% with semicore ones, which free the next s and p shells. With either they were about 4% too small at O, and 3% too large at H. In four cells of amorphous InGaZnO₄, semicore potentials raised In's by 10%, Ga's by 9% and Zn's by 4%. No value here is corrected for that. In five defects' cells with the usual potentials, a cutoff of 600 eV or four k-points moved an element's in r²SCAN by under 1% on average. No larger cell was tried, and no second code has repeated a film.", "lab_check": "Against seven measured couplings of Zn, Ga and O in crystalline oxides and hydroxides, r²SCAN's median miss was 20%, which misses our bar of 15%, LAK's 20% and HSE06's 18%. r²SCAN's were 20 to 26% too small at three Ga, 43% at the one Zn, and up to 17% too large at three O. With semicore potentials, which we tried afterwards, its median miss was 18%. We found none at In or H, or in a film.", "series": "Quadrupole couplings: oxygen vacancies in amorphous In₂O₃", "cell": {"name": "cell 7, site 91", "atoms_with_no_defect": "In72 O108", "side_Å": 13.59, "film's_density_g/cm³": 6.77}, "charge": "0", "metals_about_the_vacant_site_in_the_perfect_film": "In4", "atoms_within_4_Å_of_the_defect_or_described_below,_by_their_numbers_in_this_cell,_xyz_in_Å": "the vacant site: 0.00 0.00 0.00; In 37: 0.88 -0.22 1.50; In 9: 0.70 1.15 -1.41; In 6: -0.11 -2.00 -0.86; O 111: -1.10 0.55 2.27; O 162: -2.24 -1.19 -0.79; O 154: 0.61 -2.42 1.08; O 103: -0.08 -0.78 -2.64; In 10: -2.76 0.08 1.01; O 89: -1.42 1.76 -1.99; O 101: 0.81 3.04 -0.48; O 104: 1.31 1.72 2.46; O 107: 2.15 -2.46 -1.32; In 49: -2.12 -0.10 -2.83; O 77: 2.87 0.91 -1.85; O 177: 2.98 -0.95 1.75; O 82: -2.43 -1.66 2.05; In 52: 2.14 3.16 1.08", "about_this_form": ["In r²SCAN this form's highest filled level lies over the conduction edge or within 0.3 eV of it, so in a larger cell the band may take its electrons."], "nuclei": [{"nucleus": "¹⁷O of atom 103", "is": "the most changed O within 4 Å", "neighbours_(and_how_many_O_each_metal_has)": "In at 2.15 Å (5 O), In at 2.16 Å (6 O), In at 2.18 Å (6 O), In at 2.42 Å (5 O)", "from_the_defect_Å": 2.75, "in_the_perfect_film": "In at 2.13 Å (6 O), In at 2.15 Å (6 O), In at 2.21 Å (6 O), In at 2.46 Å (6 O)", "moved_from_there_Å": 0.09, "in_the_perfect_film_in_r²SCAN": {"C_Q_MHz": -2.15, "η": 0.93}, "C_Q_MHz": {"r²SCAN": -2.51, "LAK": -2.31, "HSE06": -2.63}, "η": {"r²SCAN": 0.57, "LAK": 0.6, "HSE06": 0.56}}, {"nucleus": "¹¹⁵In of atom 37", "is": "a metal with a share of the trapped electrons", "neighbours": "O at 2.21, 2.23, 2.26, 2.26 and 2.53 Å; nearest metal In at 3.12 Å", "from_the_defect_Å": 1.76, "in_the_perfect_film": "O at 2.12, 2.14, 2.21, 2.23, 2.23 and 2.31 Å; nearest metal In at 3.09 Å", "moved_from_there_Å": 0.39, "s_electrons_gained_in_r²SCAN": 0.1, "in_the_perfect_film_in_r²SCAN": {"C_Q_MHz": 124, "η": 0.69}, "C_Q_MHz": {"r²SCAN": 155, "LAK": 145, "HSE06": 160}, "η": {"r²SCAN": 0.53, "LAK": 0.48, "HSE06": 0.5}}, {"nucleus": "¹¹⁵In of atom 9", "is": "a metal with a share of the trapped electrons", "neighbours": "O at 2.11, 2.23, 2.23, 2.28 and 2.42 Å; nearest metal In at 3.22 Å", "from_the_defect_Å": 1.95, "in_the_perfect_film": "O at 2.09, 2.12, 2.16, 2.19, 2.19 and 2.46 Å; nearest metal In at 3.21 Å", "moved_from_there_Å": 0.21, "s_electrons_gained_in_r²SCAN": 0.07, "in_the_perfect_film_in_r²SCAN": {"C_Q_MHz": -100, "η": 0.08}, "C_Q_MHz": {"r²SCAN": 69, "LAK": 78, "HSE06": 74}, "η": {"r²SCAN": 0.23, "LAK": 0.35, "HSE06": 0.16}}], "other_atoms_within_4_Å": {"columns": "the atom (and its neighbours), its distance from the defect in Å, C_Q in MHz in the perfect film in r²SCAN, the same here in r²SCAN, LAK and HSE06, and η here in r²SCAN", "rows": ["In 6 (5 O, was 6 O) 2.18 192 -200 -196 -210 0.82", "O 111 (In4) 2.58 3.07 3.01 2.90 3.16 0.64", "O 162 (In4) 2.66 2.02 2.31 2.19 2.38 0.98", "O 154 (In4) 2.72 1.69 2.85 2.64 2.89 0.68", "In 10 (5 O) 2.94 -206 -393 -389 -416 0.47", "O 89 (In4) 3.01 2.25 2.13 1.95 2.20 0.73", "O 101 (In3) 3.18 5.55 5.44 4.96 5.82 0.15", "O 104 (In4) 3.28 2.98 2.64 2.54 2.84 0.57", "O 107 (In4) 3.52 2.14 2.73 2.48 3.03 0.58", "In 49 (6 O) 3.54 260 281 278 294 0.14", "O 77 (In3) 3.54 5.07 5.10 4.77 5.27 0.33", "O 177 (In4) 3.58 5.37 5.10 4.81 5.46 0.34", "O 82 (In3) 3.58 5.24 5.15 4.73 5.42 0.28", "In 52 (5 O) 3.97 109 113 112 120 0.98"]}, "run_times": ["r²SCAN ground state, with core levels and field gradients, in VASP, 2 runs (179 to 180 atoms): 506 to 1,005 s each on 16 vCPUs (AMD EPYC, Intel Xeon).", "LAK ground state, with core levels and field gradients, in VASP (179 atoms): 756 s on 16 vCPUs (AMD EPYC).", "HSE06 ground state, with core levels and field gradients, in VASP (179 atoms): 3,169 s on 16 vCPUs (Intel Xeon)."]}